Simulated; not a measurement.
{"formula": "AgCdAlTe3", "space_group": "Cm", "property": "spin–orbit splittings at the band edges", "method": {"name": "r²SCAN with spin–orbit coupling", "program": "dft", "known_error": "In our tests on 11 semiconductors with no atom heavier than tellurium, r²SCAN's split-off energies were typically 5% under the measured ones (in Carrier and Wei, arXiv:cond-mat/0403409), while its gaps are usually too narrow, and its spin splittings have had only one test against measurement (Sakano et al., arXiv:1205.3005)."}, "notes": ["The bands, and so the gap, were made self-consistent with spin–orbit coupling, with no atom moved.", "The remaining notes are on the crystal's structure and ground state.", "r²SCAN+rVV10 puts Cu's and Ag's filled d levels too high, so such a compound's gap is typically 0.6 to 1.1 eV too narrow, and can close."], "structure": {"cell": {"a": 14.83, "b": 4.424, "c": 6.44, "beta": 115.73}, "sites": [["Ag", "2a", 0, 0, 0], ["Cd", "2a", 0.3284, 0, 0.3257], ["Al", "2a", 0.6596, 0, 0.6422], ["Te", "2a", 0.1603, 0, 0.8836], ["Te", "2a", 0.5016, 0, 0.2561], ["Te", "2a", 0.8243, 0, 0.59]], "relaxed_in": "r²SCAN+rVV10", "starting_structure": "a calculated one, made by putting other elements into a structure from the Materials Project or the Crystallography Open Database and relaxing it with the learned potential PET-OMat"}, "values": {"r²SCAN_gap_without_the_coupling_eV": 0.95, "r²SCAN_gap_with_the_coupling_eV": 0.87, "valence_top_at": "Γ", "conduction_bottom_at": "Γ", "valence_spin_splitting_meV": 2, "valence_spin_splitting_coefficient_α_eV_Å": 0.23, "conduction_spin_splitting_meV": 1, "conduction_spin_splitting_coefficient_α_eV_Å": 0.16}, "ground_state": {"method": "r²SCAN+rVV10", "program": "dft", "energy_above_hull_meV_per_atom": 19, "magnetic_order": "none"}, "notes_on_the_results": {"notes": ["Without the coupling, neither edge is a threefold level that lies clear of the other bands, so no split-off energy is given.", "Spins at the valence edge: the band's two branches lie 2.3 meV apart. The edge lies 0.011 Å⁻¹ from Γ, where time reversal makes them meet, and under 1 meV higher than the band there. Near Γ they part by 2αk, with a linear coefficient α of 0.23 eV Å along [0 1 0], 0.11 roughly along [2 0 3], and next to nothing at right angles to both. The spins mix Rashba's pattern with Dresselhaus's. Their component along any one axis makes up at most 86% of their squared length, with each direction of k weighted by its splitting squared. But the spin–orbit field that splits the branches keeps less to one axis than the spins do, since they follow it more fully along some axes than along others. The field's share, which is the largest α² over the sum of α² along α's three principal axes, is 83%, and counts as the overall share.", "Spins at the conduction edge: the band's two branches lie within 1 meV of each other. Near Γ they part by 2αk, with a linear coefficient α of 0.16 eV Å roughly along [1 0 1], 0.11 along [0 1 0], and next to nothing at right angles to both. The spins circle round the point at right angles to k, in Rashba's pattern. Their component along any one axis makes up at most 67% of their squared length, with each direction of k weighted by its splitting squared."]}, "run_times": {"this_property": ["r²SCAN single point, 2 runs (6 atoms): 6 s (48 k-points) and 16 s (192 k-points) on 4 vCPUs (AMD EPYC).", "r²SCAN single point with band energies (6 atoms, 135 k-points, bands at 164 k-points): 10 s on 16 vCPUs (AMD EPYC).", "r²SCAN single point with band energies (6 atoms, 135 k-points, bands at 21 k-points): 18 s on 4 vCPUs (AMD EPYC).", "r²SCAN+SOC single point with band energies (6 atoms, 72 k-points, with a search for the band edges): 90 s on 16 vCPUs (AMD EPYC).", "Together these used 29 vCPU-minutes."]}}